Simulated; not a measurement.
{"film": "hydrogenated amorphous silicon carbonitride (SiCN:H) with 39% H", "guest": "Tl", "method": "Plane-wave PAW DFT in our DFT code, at Γ, in fixed periodic cells with one added atom of the guest. Many starts were proposed by a learned potential, and r²SCAN found every structure here, with a cutoff of 330 eV, coarse grids and a held total spin. Energies are single points at those structures, with a free spin and the program's search for lower electronic states, in r²SCAN, r²SCAN+rVV10 and PBEsol at 570 eV, and in HSE06 and DD-PBE0 at 510 eV. (The cutoffs are smooth, and the program's warnings quote their upper ends, 10% higher.) Another method may prefer another site, spin or path than r²SCAN's. DD-PBE0 is PBE0 with 1/ε∞ of exact exchange, here 0.3. A full shell with a wide gap was tested for a magnetic state only in r²SCAN. There is no spin–orbit coupling, and no thermal or zero-point term. A cell's highest filled and lowest empty Kohn–Sham levels are given where they lie at the guest, shifted for its images, which can put them outside the gap.", "cells": "The film is modelled by 5 periodic cells, with no surface, which were chosen from 12 for a low energy and a wide gap. Each was built from chosen groups, with no dangling bond, by Wooten, Winer and Weaire's bond switching on our own rough springs, at a chosen 1.9 g/cm³, so its chemistry is assumed, and a deposited film has more defects. The learned potential PET-MAD-S 1.6 then relaxed each, with or without a brief anneal, and kept whichever of 50 or more local disturbances lowered it, and r²SCAN+rVV10 relaxed it to zero stress. This record uses 4 of them.", "check_against_measurements": "We found no measured energy of solution or charge level to check these against. Ten ions' bonds in silica, two silicate glasses and As₂Se₃ were a mean of 3.7% from those in X-ray absorption, and mostly too long, which missed our mark of 3%. The measured ions have compensating charges nearby, which these lack, and six are in a glass of another composition.", "known_errors": "Cells scatter by a median 0.14 eV, and in 10 trials another seed's first search moved the stablest energy by a mean of 0.15 eV (each about 6% of a typical one), and at worst by 0.65 eV. In cells four times as large, 9 energies at charge +1 moved by a mean of 0.02 eV (about 1%), 16 at +2 by 0.10 eV (2%), and 10 at higher charges by 0.25 eV (5%), and at worst by 0.53 eV. About a tenth of charged sites have a potential that is centred away from the guest, and can be further off. VASP's r²SCAN, at the same structures, differed from 21 energies of solution by a mean of 0.04 eV (1.5%). A search twice as hard found a site over 0.1 eV lower for 16 of 81 charges, and ended that much higher for 3. Real films have rarer and deeper sites, and other defects, than a few small cells do, and their density may differ.", "film_alone": {"atoms_in_a_cell": {"Si": 36, "N": 22, "C": 28, "H": 54}, "density_g_per_cm3": 1.89, "r²SCAN_permittivity_at_Γ_as_a_median_of_three_cells": {"static": 4.92, "optical": 3.31}, "gap_at_Γ_eV": {"r²SCAN": 4.04, "r²SCAN+rVV10": 3.95, "PBEsol": 3.52, "HSE06": 4.76, "DD-PBE0": 5.89}}, "definitions": "An energy of solution is that of moving one atom from its own crystal (hcp Tl, relaxed in each semilocal method on a dense mesh), or from the vacuum, to the lowest site found in a cell. Any electrons go to or from the middle of that method's gap. A real contact sets another Fermi level, and each eV higher adds the charge × 1 eV, so a negative energy needn't mean that the metal dissolves. A charge is the whole cell's, and needn't be the guest's oxidation state. Its images are corrected by Kumagai and Oba's scheme. Charges from 0 to +3 were tried. A learned potential relaxed over 100 starts in a cell, in its voids and its bonds, and at each charge r²SCAN relaxed the lowest few and some others. The guest replaces no atom, so a slow reaction with the film could end lower. A charge has values only if r²SCAN leaves no loose electron, hole or spin in the film in at least half of the cells, though the film's own bonds may take up or give a pair of electrons. A level under 0 or over the gap lies in a band. Two of the film's atoms count as bonded up to 0.33 Å over their covalent radii's sum, unless both are Si, Ge, B or P and they share two or more N, O or C neighbours. A bond is listed as broken or made only if their distance also changes by over 0.5 Å, and a metal's contacts with metals, Si or Ge aren't listed.", "stablest_charge_at_mid-gap": {"r²SCAN": "+1", "r²SCAN+rVV10": "+1", "PBEsol": "+1", "HSE06": "+1", "DD-PBE0": "+1"}, "its_mean_energy_of_solution_eV": {"from_its_crystal": {"r²SCAN": 1.13, "r²SCAN+rVV10": 0.98, "PBEsol": 1.13}, "from_the_free_atom": {"r²SCAN": -0.95, "r²SCAN+rVV10": -1.37, "PBEsol": -1.26, "HSE06": -0.84, "DD-PBE0": -0.88}}, "references'_moments_μB": {"the_free_atom": 1.0}, "mean_charge_levels_over_the_valence_edge_eV": {"r²SCAN": {"+3/+1": -0.46, "+1/0": 2.34}, "r²SCAN+rVV10": {"+3/+1": -0.47, "+1/0": 2.32}, "PBEsol": {"+3/+1": -0.57, "+1/0": 2.28}, "HSE06": {"+3/+1": 0.1, "+1/0": 2.89}, "DD-PBE0": {"+3/+1": 0.69, "+1/0": 3.5}}, "methods_agree_on": {"the_stablest_charge": true, "the_sign_from_its_crystal": true, "the_sign_from_the_free_atom": true}, "by_charge": {"0": {"mean_from_its_crystal_eV": {"r²SCAN": 1.44, "r²SCAN+rVV10": 1.33, "PBEsol": 1.65}, "mean_from_the_free_atom_eV": {"r²SCAN": -0.64, "r²SCAN+rVV10": -1.02, "PBEsol": -0.73, "HSE06": -0.33, "DD-PBE0": -0.33}, "r²SCAN_lowest_sites": {"cell 1": {"from_its_crystal_eV": 1.6, "film's_bonds_changed": "none", "neighbours_Å": "none (the nearest is H at 2.49)", "guest's_Bader_charge_e": 0.12, "cell's_moment_μB": 1.0, "guest's_Hirshfeld_moment_μB": 0.6, "atoms_within_3.6_Å_of_the_guest_xyz": "H 1.18 2.09 0.68; H -2.60 1.33 -0.25; N -2.11 2.08 0.23; H -2.36 -0.97 -1.61; H 1.02 0.91 2.72; H -2.88 -0.96 0.98; H 3.08 -0.85 -0.28; H 0.09 -2.11 2.88; H 2.90 0.80 -1.93"}, "cell 2": {"from_its_crystal_eV": 1.6, "film's_bonds_changed": "none", "neighbours_Å": "none (the nearest is H at 2.76)", "guest's_Bader_charge_e": 0.14, "cell's_moment_μB": 1.0, "guest's_Hirshfeld_moment_μB": 0.61, "atoms_within_3.6_Å_of_the_guest_xyz": "H -0.12 -1.79 2.10; H 2.28 -1.25 -1.19; H -2.21 1.90 0.04; H -2.50 -1.17 1.34; H -0.94 3.04 -0.41; H 2.72 0.38 -1.68; N 0.94 -3.12 0.18; H 3.32 -0.27 -0.15; C 3.08 -0.53 -1.18; H -2.04 -2.73 0.05; H 1.80 0.14 2.94; H 0.56 -1.08 -3.29; H -1.97 -2.34 -1.72; C -1.91 2.95 0.08; Si 0.88 -2.86 1.88"}, "cell 3": {"from_its_crystal_eV": 1.71, "film's_bonds_changed": "none", "neighbours_Å": "none (the nearest is H at 2.47)", "guest's_Bader_charge_e": 0.15, "cell's_moment_μB": 1.0, "guest's_Hirshfeld_moment_μB": 0.55, "atoms_within_3.6_Å_of_the_guest_xyz": "H 1.88 1.23 1.02; H -1.54 -1.99 0.77; H -2.45 -1.19 -0.49; N -2.34 1.15 1.41; H 1.86 0.77 -2.24; C -2.57 -1.70 0.47; H 0.93 2.68 1.43; C 1.93 2.29 1.25; N 2.78 -1.39 -1.10; H -0.93 -2.73 -1.62; H -0.45 0.40 -3.30; H -1.96 1.63 2.22; H 1.21 -3.28 -0.09; Si -3.04 -0.41 1.78"}, "cell 4": {"from_its_crystal_eV": 0.86, "film's_bonds_changed": {"broken": {"Si–C": 1}}, "neighbours_Å": "C 2.65, Si 2.95", "guest's_Bader_charge_e": 0.47, "cell's_moment_μB": 1.0, "guest's_Hirshfeld_moment_μB": 0.18, "highest_filled_level": {"over_the_film's_valence_edge_eV": 0.53, "share_on_the_guest": 0.12}, "lowest_empty_level": {"over_the_film's_valence_edge_eV": 2.14, "share_on_the_guest": 0.18}, "atoms_within_3.6_Å_of_the_guest_xyz": "H 1.47 -0.50 1.95; H -1.90 1.57 -0.93; C 1.93 1.46 -1.08; H 1.24 -2.28 -0.62; H 0.48 -1.90 -2.18; Si -0.70 2.71 0.93; C -2.23 1.96 0.05; C 2.50 -0.11 1.85; Si 3.08 0.60 0.06; C 1.36 -2.37 -1.71; H -0.33 1.08 -3.15; H -2.81 -1.20 -1.39"}}}, "+1": {"mean_from_its_crystal_eV": {"r²SCAN": 1.13, "r²SCAN+rVV10": 0.98, "PBEsol": 1.13}, "mean_from_the_free_atom_eV": {"r²SCAN": -0.95, "r²SCAN+rVV10": -1.37, "PBEsol": -1.26, "HSE06": -0.84, "DD-PBE0": -0.88}, "r²SCAN_lowest_sites": {"cell 1": {"from_its_crystal_eV": 1.24, "charge_correction_in_that_eV": 0.31, "film's_bonds_changed": "none", "neighbours_Å": "N 2.61, N 2.66", "guest's_Bader_charge_e": 0.68, "cell's_moment_μB": 0, "atoms_within_3.6_Å_of_the_guest_xyz": "N -1.23 -2.25 -0.47; N 2.13 -1.59 -0.04; H -1.38 2.16 -0.89; H -2.01 -0.46 1.78; H 0.77 2.34 1.18; N 1.17 -0.57 -2.48; H -1.85 -2.25 0.35; H 2.80 -0.85 0.12; H -1.53 0.60 -2.71; Si 1.95 -2.01 -1.74; Si -0.51 3.12 1.25; H 1.69 2.64 -1.41; C -1.36 3.14 -0.41"}, "cell 2": {"from_its_crystal_eV": 1.19, "charge_correction_in_that_eV": 0.32, "film's_bonds_changed": "none", "neighbours_Å": "N 2.67", "guest's_Bader_charge_e": 0.73, "cell's_moment_μB": 0, "atoms_within_3.6_Å_of_the_guest_xyz": "H -1.54 0.71 1.85; H -1.61 1.08 -1.71; H 2.26 -0.76 1.12; N 1.17 2.34 -0.53; H 2.28 0.01 -1.82; H -0.59 0.04 -2.92; H 2.98 0.56 0.18; N -0.63 2.67 1.31; C -2.41 1.53 -1.11; H -2.95 0.72 -0.60; H 2.13 2.12 -0.82; C 3.07 -0.03 1.09; H 0.71 0.38 3.31; Si -1.85 2.92 0.04; H 0.16 -3.43 -0.60; Si 1.04 3.17 1.06; C 2.04 -0.31 -2.83; H -2.29 -2.15 1.60; H 1.76 -1.36 -2.81"}, "cell 3": {"from_its_crystal_eV": 1.15, "charge_correction_in_that_eV": 0.34, "film's_bonds_changed": "none", "neighbours_Å": "N 2.65", "guest's_Bader_charge_e": 0.73, "cell's_moment_μB": 0, "atoms_within_3.6_Å_of_the_guest_xyz": "N 2.47 -0.86 -0.44; H -1.35 -0.13 2.43; H -0.52 -2.44 1.29; H -0.25 2.47 -1.42; H -0.32 -2.13 -1.93; N -0.49 -0.45 2.87; H 0.65 2.98 0.03; Si 2.54 0.09 -1.88; H -2.88 -0.15 1.33; H 2.21 1.69 1.54; N 1.24 -0.28 -2.96; N 2.57 1.66 -1.34; H -3.10 -0.76 -1.24; C 0.12 3.33 -0.85; Si -0.43 -2.19 2.77; H 2.67 -0.27 2.36"}, "cell 4": {"from_its_crystal_eV": 0.93, "charge_correction_in_that_eV": 0.31, "film's_bonds_changed": "none", "neighbours_Å": "N 2.69", "guest's_Bader_charge_e": 0.71, "cell's_moment_μB": 0, "atoms_within_3.6_Å_of_the_guest_xyz": "H 1.78 -1.93 0.42; N -2.64 -0.50 -0.05; H -0.24 1.79 2.12; N -1.03 2.11 -1.60; H 1.50 -1.32 2.03; N -1.25 -2.49 1.08; H 1.28 0.16 -2.81; H 2.17 -1.74 -1.44; N -0.13 -0.61 3.10; H -0.24 2.74 -1.57; H -1.63 -1.36 -2.45; C 2.16 -1.94 1.44; H -1.89 2.38 1.21; H -0.67 -3.17 0.60; Si -1.02 1.06 -3.00; Si -0.89 0.95 3.18; Si -3.26 0.59 1.12; N -2.69 2.14 0.64; H 3.06 1.11 1.28; C -2.10 -0.44 -2.80; Si -2.77 -2.24 0.28"}}}, "+3": {"mean_from_its_crystal_eV": {"r²SCAN": 6.08, "r²SCAN+rVV10": 5.87, "PBEsol": 5.78}, "mean_from_the_free_atom_eV": {"r²SCAN": 4.0, "r²SCAN+rVV10": 3.52, "PBEsol": 3.4, "HSE06": 3.71, "DD-PBE0": 3.64}, "r²SCAN_lowest_sites": {"cell 1": {"from_its_crystal_eV": 6.49, "charge_correction_in_that_eV": 1.97, "film's_bonds_changed": {"broken": {"Si–C": 1}, "made": {"Si–N": 1, "C–N": 1}}, "neighbours_Å": "N 2.68", "guest's_Bader_charge_e": 0.81, "cell's_moment_μB": 0, "lowest_empty_level": {"over_the_film's_valence_edge_eV": 1.02, "share_on_the_guest": 0.5}, "atoms_within_3.6_Å_of_the_guest_xyz": "N -1.52 -1.93 -1.08; H -2.35 -1.37 -0.90; H 0.11 1.45 -2.51; H -2.59 1.57 0.14; H -0.93 -2.60 1.38; H -0.48 -0.90 2.92; H -0.52 0.88 3.04; H 1.17 2.93 1.31; H 2.21 -2.17 -1.47; Si -1.28 -3.23 0.08; H -1.56 2.06 -2.45"}, "cell 2": {"from_its_crystal_eV": 6.36, "charge_correction_in_that_eV": 2.47, "film's_bonds_changed": {"broken": {"Si–H": 1}, "made": {"N–H": 1}}, "neighbours_Å": "H 2.22", "guest's_Bader_charge_e": 0.7, "cell's_moment_μB": 0, "atoms_within_3.6_Å_of_the_guest_xyz": "H -0.43 2.08 0.63; H -1.15 -1.42 1.58; H 0.01 1.91 -1.70; H 1.19 -1.96 -1.14; H 2.53 0.46 0.47; H 1.51 -0.58 2.09; N 0.76 -0.31 2.74; N -1.13 -1.14 -2.52; Si -1.78 2.23 1.34; C 0.00 1.59 -2.74; C -2.94 1.13 0.48; C -2.11 -1.42 2.12; N 1.59 -2.11 -2.06; H 1.01 2.30 2.30; Si -3.31 -0.78 0.89; Si -1.48 0.52 -3.23"}, "cell 3": {"from_its_crystal_eV": 5.35, "charge_correction_in_that_eV": 2.11, "film's_bonds_changed": {"broken": {"Si–H": 2}, "made": {"Si–N": 1, "H–H": 1}}, "neighbours_Å": "H 2.31", "guest's_Bader_charge_e": 0.77, "cell's_moment_μB": 0, "atoms_within_3.6_Å_of_the_guest_xyz": "H -0.67 2.11 0.67; N -1.94 -0.04 -1.97; H 1.21 1.60 -1.91; H -1.11 -0.23 -2.54; H -1.98 -1.95 0.80; H -0.89 -2.78 -0.33; H -0.69 -0.90 2.77; H 2.57 0.18 1.55; H 2.69 0.78 -1.30; C -1.93 -2.49 -0.15; H 2.07 -2.33 0.50; C 2.11 1.03 -2.18; H 1.80 0.10 -2.68; N 1.52 -2.69 1.28; H 2.17 2.75 0.01; Si -2.68 -1.63 -1.65; H -3.23 1.49 0.52; Si -1.64 3.18 0.28"}, "cell 4": {"from_its_crystal_eV": 6.12, "charge_correction_in_that_eV": 2.54, "film's_bonds_changed": {"broken": {"Si–H": 1, "Si–C": 1}, "made": {"C–H": 1}}, "neighbours_Å": "none (the nearest is H at 2.72)", "guest's_Bader_charge_e": 0.8, "cell's_moment_μB": 0, "atoms_within_3.6_Å_of_the_guest_xyz": "H -1.90 -1.81 -0.70; H 1.82 0.07 -2.02; H -1.44 -2.16 1.01; N 1.99 -1.43 1.34; H 0.13 1.45 2.42; H 1.26 -1.71 1.99; H 1.88 1.90 1.54; C -2.17 -2.34 0.22; H 0.13 1.68 -2.76; C 2.86 1.46 1.35"}}}}, "charges_with_no_value": {"+2": "In r²SCAN a hole lies in the film, or in a new bond between its anions, in most or all of the cells."}, "doubts": ["Some of these results are doubtful; see the notes after them."], "notes_on_the_results": {"doubts": ["At charge +1 in cell 4, the film ends 0.07 eV lower in r²SCAN once the guest is taken out again, and that gain isn't counted.", "At charge +3, the cells' sites rank quite differently in HSE06 and DD-PBE0 than in r²SCAN, so the mean there is probably too high, and its levels unsure."]}, "run_times": ["the guest's starting places, by geometry alone, 4 runs: 15 to 53 s each on 4 vCPUs (Intel Xeon).", "relaxations with a learned potential, and not DFT, 32 runs (141 atoms): 4 to 42 s each on one shared H100.", "relaxations at each charge, in r²SCAN at the searches' cutoff, in our DFT code, 4 runs (141 atoms): 1,616 to 3,074 s each on 8 vCPUs (AMD EPYC, Intel Xeon).", "single points in r²SCAN, then r²SCAN+rVV10, then PBEsol, with the search for lower states, in our DFT code, 16 runs (140 to 141 atoms): 51 to 481 s each on 8 vCPUs (AMD EPYC, Intel Xeon).", "single points in HSE06, then DD-PBE0, with the search for lower states, in our DFT code, 4 runs (140 atoms): 12 to 20 s each on one H200.", "single points in HSE06, then DD-PBE0, with the search for lower states, in our DFT code, 6 runs (141 atoms): 15 to 31 s each on one H100.", "relaxations of the film with the guest taken out, in r²SCAN at the searches' cutoff, in our DFT code, 4 runs (140 atoms): 136 to 281 s each on 4 vCPUs (AMD EPYC, Intel Xeon).", "single points in r²SCAN, with the search for lower states, in our DFT code, 4 runs (140 atoms): 38 to 232 s each on 8 vCPUs (AMD EPYC, Intel Xeon).", "single points in HSE06, then DD-PBE0, with the search for lower states, in our DFT code, 6 runs (141 atoms): 82 to 444 s each on 16 vCPUs (AMD EPYC, Intel Xeon).", "the free atom in r²SCAN, in our DFT code (1 atoms): 1,729 s on 8 vCPUs (Intel Xeon).", "the free atom in r²SCAN+rVV10, in our DFT code (1 atoms): 663 s on 8 vCPUs (AMD EPYC).", "the free atom in PBEsol, in our DFT code (1 atoms): 1,357 s on 8 vCPUs (Intel Xeon).", "the free atom in HSE06, in our DFT code (1 atoms): 475 s on 8 vCPUs (Intel Xeon).", "the free atom in DD-PBE0, in our DFT code (1 atoms): 297 s on 8 vCPUs (AMD EPYC).", "the guest's own crystal, relaxed in r²SCAN, in our DFT code (2 atoms): 27 s on 8 vCPUs (AMD EPYC).", "the guest's own crystal, relaxed in r²SCAN+rVV10, in our DFT code (2 atoms): 35 s on 8 vCPUs (Intel Xeon).", "the guest's own crystal, relaxed in PBEsol, in our DFT code (2 atoms): 21 s on 8 vCPUs (Intel Xeon)."]}